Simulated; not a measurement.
{"formula": "Sr6ZrO8", "space_group": "Fm-3m", "property": "point defect", "of": {"defect": "V on Zr's site"}, "method": {"name": "r²SCAN supercell at one k-point, searched from several starting structures in PBEsol, relaxed in VASP, given its energies by single points in our DFT code, corrected for its size, and set against HSE06's band edges", "program": "VASP 6.6.1 for the supercells' structures, with our DFT code for their energies, our DFT code for the band edges and the permittivity, and pydefect 0.10.1 for the correction", "known_error": "Twenty-nine levels of Ti to Cu, nearly all in tetrahedral semiconductors, were 0.2 eV from measured ones on average, but both in gaps of over 3.5 eV were 0.8 too high; formation energies were 0.5 eV off for Schottky and Frenkel pairs, nearly all in halides, and a like calculation of neutral oxygen vacancies was 0.8 eV off. All those tests but the oxygen vacancies' had VASP's energies for the supercells, and not our DFT code's. The cells weren't relaxed again in our DFT code, which would usually change the energies only slightly. A capture's relaxation and emission peak are more sensitive to that."}, "notes": ["Where V has a partly filled d or f shell, its levels are less sure, since r²SCAN misplaces such a shell.", "The remaining notes are on the crystal's structure and ground state.", "The gap in r²SCAN is typically 20 to 30% too narrow, by our tests."], "caution": "Some of these results are doubtful; see the notes after them.", "structure": {"cell": {"a": 10.145}, "sites": [["Sr", "24d", 0, 0.25, 0.25], ["Zr", "4a", 0, 0, 0], ["O", "8c", 0.25, 0.25, 0.25], ["O", "24e", 0.211, 0, 0]], "relaxed_in": "r²SCAN", "starting_structure": "a calculated one from the Alexandria database"}, "values": {"host_band_gap_eV": 5.3, "stable_charges": [1, 0, -1, -2], "transition_levels": [{"charges": "+1/0", "above_valence_band_eV": 2.91, "below_conduction_band_eV": 2.39}, {"charges": "0/-1", "above_valence_band_eV": 3.77, "below_conduction_band_eV": 1.53}, {"charges": "-1/-2", "above_valence_band_eV": 4.81, "below_conduction_band_eV": 0.49}], "formation_energy_with_fermi_level_at_valence_band_top_eV": {"+1": -1.69, "0": 1.22, "-1": 4.99, "-2": 9.8}, "formation_energy_with_fermi_level_in_mid_gap_eV": 0.96, "growth_for_these_energies": {"favours_the_defect": "most", "chemical_potentials_from_elements_at_0_K_eV": {"V": -0.31, "Zr": -2.92}, "in_equilibrium_with": ["the phases into which the crystal would decompose, in its place", "solid SrO from the Materials Project", "solid SrZrO₃ from the Materials Project", "solid Sr₂VO₄ from the Materials Project"]}, "unpaired_electrons": {"+1": 0, "0": 1, "-1": 2, "-2": 3}, "capture_of_a_carrier": {"charge_before": 0, "captures": "hole", "zero_phonon_line_eV": 2.91, "relaxation_energy_eV": 1.02, "mean_phonon_energy_meV": 57, "huang_rhys_factor": 17.8, "classical_barrier_to_nonradiative_capture_eV": 0.87, "emission_peak_if_radiative_eV": 1.89, "emission_width_at_300_K_eV": 0.64}}, "ground_state": {"method": "r²SCAN", "program": "our DFT code", "energy_above_hull_meV_per_atom": 19, "magnetic_order": "none"}, "notes_on_the_results": {"notes": ["Charges from +1 to −3 were calculated, in a supercell of 60 atoms whose images lie 10.1 Å apart. There, at one mean-value k-point, away from Γ, VASP relaxed 24 defect structures with PBEsol, and then, with r²SCAN, the best at each charge that the defect held. A relaxation stops, often at its first step in the second functional, once it is predicted to gain under 4 meV more in the first or 8 meV in the second, and that gain is counted. One that runs out of steps may have up to 50 meV left. The size correction (after Kumagai and Oba) uses a static permittivity of 13.7.", "Aligned by the mean electrostatic potential, HSE06's valence-band top lies 0.74 eV below r²SCAN's, and its conduction-band bottom 0.24 eV above r²SCAN's, whose gap is 4.32 eV with the supercell's settings. Unless it is said below, a deep level stays put while those edges move, so its depth changes by that edge's shift.", "The formation energies and levels are from single points in our DFT code with r²SCAN, at the same k-point, on the structures that VASP relaxed: the perfect cell's and the defect's at charges of +1, 0, −1, −2 and −3. The elements' energies are our DFT code's too, as the chemical potentials are. The structures, the spins, the orbitals that decide which states count and the relaxation that follows a capture are VASP's. So are r²SCAN's own gap and band edges above, and the energy by which the perfect crystal traps a carrier, which therefore compares only roughly with the energies here.", "At a charge of +1, it has 6 O at 1.94 Å, where Zr had 6 O at 2.14 Å. At a charge of 0, with one unpaired electron and 89% of the atoms' spin on one V, it has 6 O at 1.93 to 2.08 Å, where Zr had 6 O at 2.14 Å. At a charge of −1, with two unpaired electrons and 97% of the atoms' spin on one V, it has 6 O at 2.09 to 2.24 Å, where Zr had 6 O at 2.14 Å. At a charge of −2, with three unpaired electrons and 96% of the atoms' spin on one V, it has 6 O at 2.28 Å, where Zr had 6 O at 2.14 Å.", "These energies put the crystal 19 meV per atom above its competing phases of other formulas, which is within the functional's error, so it is taken as level with them, which narrows the chemical potentials' range or fixes them.", "At a charge of 0 the defect can capture a hole from the valence-band top, which frees 2.91 eV. The atoms then move, by 1.7 amu^½ Å in mass-weighted distance, and give 1.02 eV to phonons, so the emission peaks at 1.89 eV. Of that relaxation, 0.41 eV is the correction for the cell's size, mostly for the ions' polarisation beyond it. The motion and its forces are only those within the cell. By the forces that set off that motion, the phonons' mean energy is 57 meV, and so the Huang–Rhys factor is 18. That makes the band 0.57 eV wide at half its height in the cold, and 0.64 eV at 300 K. The two states' parabolas cross 0.87 eV up, which is the classical barrier to capture without light. Any error in HSE06's gap passes into these energies. Stiff modes rule the phonons' mean energy, so the Huang–Rhys factor is a lower bound. This isn't the light of a transition within V's own d or f shells, which wasn't calculated. The hole is taken from its band's edge, though by this method it first traps itself in this crystal, by 0.62 eV, which would lower the zero-phonon line by as much. In our tests in GaN, this method's emission peaks were 0.15 to 0.9 eV too low.", "With the Fermi level at the valence-band top, the formation energy is 17.61 eV at a charge of −3. By these runs that charge is never stable, and in a larger cell the defect may not keep it.", "O₂ is taken as no richer than at 1000 K and 1 bar, and all else is at 0 K. With the Fermi level less than 1.69 eV above the valence-band top, or less than 0.40 eV below the conduction-band bottom, its energy is below zero, so it would form until it had pushed the Fermi level back.", "Only the nearest neighbours are listed, so longer bonds may be left out. HSE06 often makes so wide a gap too narrow, by a few tenths of an eV or, in the widest, by over 2 eV, so levels may lie further from one edge or both than is given, and one just inside the true gap may be missed. The edges' error also passes into the formation energies of charged states, and of those with a shallow or localised carrier."]}, "run_times": {"this_property": ["Our DFT code, r²SCAN single point, 7 runs: from 7 s (15 atoms, 4×4×4 k-mesh) to 1.8 min (60 atoms, 1 k-point, spin-polarised) on 4 vCPUs (Intel Xeon), summing to 7.0 min.", "Our DFT code, HSE06 single point with band energies (15 atoms, 3×3×3 k-mesh, bands at 1 k-point): 19 s on 16 vCPUs (AMD EPYC).", "Our DFT code, r²SCAN single point with band energies (15 atoms, 4×4×4 k-mesh, bands at 4 k-points): 6 s on 4 vCPUs (Intel Xeon).", "Our DFT code, r²SCAN DFPT Γ-point phonons, permittivity and Born charges with their ground state (15 atoms, 4×4×4 k-mesh, further k-points of its own for the field's response): 73 s on 4 vCPUs (AMD EPYC 9R45).", "pydefect, finite-size charge corrections, 27 runs: 2 to 3 s each on 4 vCPUs, summing to 56 s.", "Its runs, timed or not, include those on the perfect crystal, and any on an element, but not those behind its hull of competing phases."]}}